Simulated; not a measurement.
{"material": "amorphous Hf₅₄Al₁₉Si₁₉Sr₈ oxide", "family": "amorphous high-κ oxides", "design": {"base": "Hf", "second": "Si", "second_percent": 19, "third": "Al", "third_percent": 19, "fourth": "Sr", "fourth_percent": 8, "nitrogen": 0}, "nominal_atomic_percent": {"Al": 6.73, "Hf": 19.12, "O": 64.6, "Si": 6.73, "Sr": 2.83}, "method": "One cell of this glass, which learned potentials quenched from the melt and DFT then relaxed. One cell's values scatter about the glass's. Springs kept the hot anions from pairing. So fast a quench leaves more disorder than a real glass has, and the composition may really crystallise or unmix. VASP then calculated the cells in r²SCAN+rVV10 at one k-point, without spin. A cell counts as relaxed if no force is over 0.15 eV/Å. A learned potential proposes how the ions follow a strain or a field, and directions in which it slides are pinned. That can leave one cell's modulus a fifth too high. The moduli are Voigt's averages, an upper bound. Neighbours are counted within 1.32 times the cation's usual distance to its three nearest anions, and their means are over the cations. The mean bond length averages each kind of bond's median. The formation energy is from the elements' crystals and molecules, whose runs had their own cutoff and k-meshes, with no correction. The electrons' responses are plain r²SCAN's. The spectrum is of independent electrons on a finer mesh, with the empty bands raised by HSE06's shift. Tauc's line is fitted where α is 30,000 to 200,000 per cm, and no gap is given where it ends well below the cells' lowest transitions. The index is at 633 nm, from ε∞ in a finite field, with that spectrum's dispersion.", "check_against_measurements": {"summary": "Against measurements on dense films and bulk glasses of oxides and oxynitrides, this method's mean error, and its root-mean-square error in a change, were: density 1% low and 5% (45 cases); Young's modulus 18% low and 21% (29 cases); index 1% high and 3% (34 cases); dielectric constant κ 3% low and 37% (76 cases); Tauc gap 13% low and 23% (31 cases, and 1 with no value). Over amorphous materials of all sorts, they were 1% high and 2% for 50 bond lengths, and 1% high and 13% for 53 coordination numbers. No formation energy or thermal conductivity was compared.", "properties": {"density": {"bar": "met", "least_change_taken_as_resolved": "12%"}, "Young's modulus": {"bar": "missed, with an error in a change of 21% (23% among films), against a bar of 11% and 64% for predicting no change", "least_change_taken_as_resolved": "26%"}, "refractive index": {"bar": "missed, with an error in a change of 4.1% among films, against a bar of 3.5% and 19% for predicting no change", "least_change_taken_as_resolved": "7%"}, "dielectric constant κ": {"bar": "missed, with an error in a change of 37% (45% among films), against a bar of 15% and 90% for predicting no change", "least_change_taken_as_resolved": "57%"}, "Tauc gap": {"bar": "missed, with an error in a change of 23%, against a bar of 9% and 39% for predicting no change", "least_change_taken_as_resolved": "26%"}, "mean bond length": {"bar": "missed, with an error in a change of 2.7% among films, against a bar of 2% and 22% for predicting no change", "least_change_taken_as_resolved": "4%"}, "mean coordination number": {"bar": "missed, with an error in a change of 13% (15% among films), against a bar of 10% and 69% for predicting no change", "least_change_taken_as_resolved": "17%"}}}, "atoms_in_the_cell": {"Al": 6, "Hf": 19, "O": 64, "Si": 7, "Sr": 3}, "density_g_per_cm3": 6.77, "youngs_modulus_gpa": 122.779, "mean_coordination": 5.629, "mean_bond_length_angstrom": 2.053, "formation_energy_ev_per_atom": -3.447, "static_dielectric_constant": 13.993, "refractive_index": 1.895, "tauc_gap_ev": 5.588, "bulk_modulus_gpa": 104.746, "shear_modulus_gpa": 47.055, "electronic_dielectric_constant": 3.504, "hse06_gap_between_levels_at_gamma_ev": 5.175, "failures": [], "structure_from_the_learned_potential": {"cubic_cell_side_angstrom": 10.807, "positions_angstrom": {"Al": [[8.249, 3.53, 0.38], [4.008, 8.154, 5.377], [8.111, 1.145, 1.502], [2.304, 4.323, 1.31], [8.017, 2.461, 5.157], [3.595, 3.953, 6.381]], "Hf": [[0.919, 10.471, 9.72], [5.889, 1.011, 9.64], [1.9, 5.83, 4.674], [9.186, 4.731, 7.888], [2.969, 0.179, 7.048], [6.588, 6.168, 5.918], [6.733, 9.324, 7.113], [2.506, 1.944, 3.662], [7.289, 7.926, 2.967], [9.72, 7.249, 5.646], [1.472, 4.957, 8.602], [9.002, 5.148, 3.458], [3.889, 7.972, 9.072], [9.492, 6.595, 0.097], [1.375, 9.836, 4.653], [1.239, 8.043, 7.625], [10.217, 9.063, 2.193], [0.243, 1.298, 1.295], [2.949, 2.246, 9.565]], "O": [[5.257, 10.682, 6.549], [6.613, 4.06, 0.926], [3.305, 9.712, 4.982], [2.977, 3.648, 8.065], [2.722, 3.759, 4.648], [10.801, 5.022, 4.333], [8.537, 3.805, 9.492], [4.811, 0.849, 0.505], [7.519, 1.655, 10.704], [8.217, 10.508, 6.392], [7.827, 6.814, 9.87], [8.621, 5.538, 5.698], [9.374, 0.046, 1.99], [6.878, 10.24, 8.85], [5.751, 8.002, 5.553], [7.606, 9.61, 3.972], [9.294, 7.25, 3.592], [7.972, 3.556, 3.815], [0.328, 7.411, 1.02], [1.982, 4.049, 10.409], [4.086, 4.429, 1.293], [1.876, 5.776, 2.297], [10.567, 6.466, 7.337], [9.0, 5.159, 1.378], [1.527, 2.958, 2.186], [7.088, 5.425, 7.821], [5.803, 7.576, 8.252], [0.987, 7.652, 5.482], [0.606, 9.949, 0.846], [2.258, 5.359, 6.56], [1.281, 8.388, 3.049], [0.118, 3.73, 7.825], [6.373, 1.967, 5.202], [5.11, 4.823, 5.865], [4.874, 3.055, 9.962], [3.074, 7.857, 1.144], [4.063, 2.108, 6.323], [1.648, 1.152, 8.285], [6.662, 0.859, 2.391], [6.992, 6.094, 3.834], [5.345, 5.693, 9.975], [10.056, 9.534, 4.537], [8.079, 7.873, 6.55], [9.12, 1.2, 4.574], [3.429, 8.101, 7.061], [5.661, 7.593, 1.925], [4.093, 0.81, 8.702], [3.47, 6.907, 4.298], [4.578, 9.861, 2.3], [10.783, 8.903, 8.907], [4.289, 1.616, 2.995], [2.603, 9.489, 8.878], [1.963, 1.211, 0.151], [8.566, 8.195, 1.384], [8.775, 3.078, 6.613], [1.884, 1.048, 5.394], [1.151, 0.481, 3.083], [10.506, 5.567, 9.634], [4.878, 8.869, 10.558], [6.396, 1.938, 7.843], [10.304, 0.982, 10.2], [1.208, 9.866, 6.687], [9.289, 2.528, 1.474], [2.262, 6.813, 9.068]], "Si": [[1.733, 7.35, 1.865], [5.123, 0.576, 2.037], [6.554, 6.343, 9.055], [5.579, 1.514, 6.518], [5.229, 4.297, 0.124], [8.707, 10.461, 4.833], [4.557, 8.574, 1.294]], "Sr": [[5.557, 3.895, 3.395], [0.232, 2.813, 5.727], [8.804, 1.359, 8.433]]}}, "structure_relaxed_by_dft": {"cubic_cell_side_angstrom": 10.73, "positions_angstrom": {"Al": [[8.433, 3.939, 0.423], [3.996, 8.308, 5.227], [8.1, 1.28, 1.405], [2.358, 4.263, 1.386], [7.983, 2.518, 5.132], [3.554, 3.908, 6.344]], "Hf": [[0.883, 10.358, 9.807], [5.857, 0.762, 9.574], [1.939, 5.852, 4.677], [9.109, 4.78, 7.849], [2.889, 0.062, 7.064], [6.526, 6.108, 5.771], [6.649, 9.2, 6.919], [2.534, 1.828, 3.825], [7.036, 7.969, 2.891], [9.675, 7.193, 5.49], [1.511, 4.844, 8.613], [8.879, 5.269, 3.288], [3.912, 7.932, 8.9], [9.571, 7.033, 10.478], [1.213, 9.802, 4.741], [1.131, 7.939, 7.684], [9.98, 9.045, 2.269], [0.281, 1.335, 1.384], [2.953, 2.132, 9.554]], "O": [[5.189, 10.573, 6.366], [6.697, 3.971, 0.903], [3.177, 9.811, 4.849], [3.011, 3.553, 8.047], [2.61, 3.743, 4.672], [10.684, 5.399, 4.3], [8.514, 3.767, 9.43], [4.761, 0.593, 0.548], [7.517, 1.212, 10.507], [8.116, 10.456, 6.378], [7.856, 6.644, 9.505], [8.53, 5.513, 5.563], [9.305, 0.196, 2.077], [6.642, 9.847, 8.736], [5.725, 7.989, 5.272], [7.52, 9.691, 3.871], [9.023, 7.364, 3.488], [8.069, 3.562, 3.747], [0.304, 7.39, 1.108], [1.99, 3.93, 10.413], [4.141, 4.304, 1.305], [1.941, 5.766, 2.308], [10.366, 6.516, 7.315], [8.989, 5.437, 1.255], [1.6, 2.904, 2.292], [6.989, 5.191, 7.618], [5.694, 7.302, 7.971], [1.016, 7.638, 5.562], [0.557, 9.899, 0.99], [2.276, 5.368, 6.58], [1.126, 8.329, 3.168], [0.136, 3.768, 7.703], [6.35, 1.999, 5.155], [5.022, 4.779, 5.726], [4.901, 2.857, 9.965], [3.013, 8.017, 1.332], [4.001, 2.066, 6.194], [1.615, 1.086, 8.357], [6.648, 1.198, 2.365], [6.902, 6.037, 3.699], [5.366, 5.502, 9.85], [9.893, 9.44, 4.591], [7.99, 7.766, 6.407], [9.109, 1.243, 4.63], [3.473, 8.438, 6.951], [5.579, 7.194, 1.761], [4.036, 0.67, 8.628], [3.404, 7.025, 4.238], [5.18, 9.556, 2.328], [10.582, 8.539, 9.238], [4.237, 1.344, 3.048], [2.446, 9.318, 8.912], [1.985, 1.091, 0.246], [8.384, 8.294, 1.27], [8.702, 3.128, 6.589], [1.701, 1.051, 5.534], [1.094, 0.514, 3.191], [10.495, 5.567, 9.594], [4.847, 8.685, 10.452], [6.328, 1.774, 7.794], [10.247, 0.987, 10.206], [1.008, 9.768, 6.819], [9.272, 2.665, 1.361], [2.354, 6.714, 8.927]], "Si": [[1.686, 7.364, 1.969], [5.231, 0.498, 2.066], [6.493, 6.133, 8.841], [5.521, 1.464, 6.429], [5.285, 4.15, 0.124], [8.592, 10.453, 4.818], [4.603, 8.366, 1.275]], "Sr": [[5.633, 3.685, 3.301], [0.155, 2.962, 5.543], [8.798, 1.453, 8.397]]}}, "run_times": ["melt and quench on the learned potential PET-MAD-S 1.6 (with VASP's single points, to correct its pressure), 6 runs (99 to 101 atoms): 2,920 to 3,459 s each on 4 vCPUs (Intel Xeon).", "r²SCAN+rVV10 relaxation in VASP, 6 runs (99 to 101 atoms): 426 to 1,482 s each on 16 vCPUs (AMD EPYC).", "r²SCAN response to a field in VASP, 4 runs (99 to 101 atoms): 1,143 to 1,814 s each on 16 vCPUs (AMD EPYC).", "r²SCAN+rVV10 force constants in VASP, 4 runs (99 to 101 atoms): 623 to 901 s each on 16 vCPUs (AMD EPYC).", "r²SCAN+rVV10 elastic constants in VASP, 5 runs (99 to 101 atoms): 956 to 3,955 s each on 16 vCPUs (AMD EPYC).", "HSE06 levels in VASP, 4 runs (99 to 101 atoms): 182 to 245 s each on 16 vCPUs (AMD EPYC).", "r²SCAN optical spectrum in VASP, 4 runs (99 to 101 atoms): 445 to 863 s each on 16 vCPUs (AMD EPYC).", "r²SCAN+rVV10 elastic constants in VASP, with no result: 1,862 s on 16 vCPUs (AMD EPYC)."]}